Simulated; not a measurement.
{"formula": "RbMn4S8", "space_group": "R-3m", "property": "electric field gradients and quadrupole couplings", "method": {"name": "r²SCAN", "program": "dft", "known_error": "In our tests on 74 crystals, none a known magnet or with a U, 83 quadrupole couplings lay typically 10% from the measured ones, but small ones can be far off, and in four salts with nearly degenerate d orbitals Fe's Mössbauer splittings were mostly 1.6 to 3 times too large."}, "notes": ["The gradients are for atoms at rest. Vzz is the tensor's principal value of largest size. A coupling is the size of eQVzz/h, for the isotope's tabulated quadrupole moment Q (Stone, IAEA, INDC(NDS)-0833, 2021). A site's number counts its element's sites in the structure's order.", "The gradients are those of the magnetic state, whose order, uneven filling of the orbitals or slight distortion can give a site a gradient or an asymmetry that the structure's symmetry forbids. Where it makes a site's atoms differ, the largest is given. An NQR line leaves out the hyperfine field of that order, which would split it.", "The remaining notes are on the crystal's structure and ground state.", "Without a U, r²SCAN can turn an insulating sulfide or selenide with moments into a metal, as r²SCAN did GaV₄S₈ in our tests, though most such metals had no gap in HSE06 either.", "r²SCAN can give a metal moments that are too large, or that the real one lacks, and can choose the wrong order."], "caution": "Some of these results are doubtful; see the notes after them.", "values": {"sites": {"Rb": {"Vzz_1e21_V_per_m2": -5.49, "asymmetry": 0.0, "isotope": "87Rb", "quadrupole_coupling_size_MHz": 17.7, "highest_NQR_line_MHz": 8.86}, "Mn1": {"Vzz_1e21_V_per_m2": 0.51, "asymmetry": 0.0, "Vzz_axis": "along c", "isotope": "55Mn", "quadrupole_coupling_size_MHz": 4.05, "highest_NQR_line_MHz": 1.22}, "Mn2": {"Vzz_1e21_V_per_m2": 1.14, "asymmetry": 0.11, "Vzz_axis": "towards a neighbouring S", "isotope": "55Mn", "quadrupole_coupling_size_MHz": 9.09, "highest_NQR_line_MHz": 2.72}, "S1": {"Vzz_1e21_V_per_m2": -2.69, "asymmetry": 0.0, "isotope": "33S", "quadrupole_coupling_size_MHz": 4.52, "highest_NQR_line_MHz": 2.26}, "S2": {"Vzz_1e21_V_per_m2": -3.79, "asymmetry": 0.45, "isotope": "33S", "quadrupole_coupling_size_MHz": 6.36, "highest_NQR_line_MHz": 3.29}}}, "structure": {"cell": {"a": 6.79, "c": 24.722}, "sites": [["Rb", "3a", 0, 0, 0], ["Mn", "3b", 0, 0, 0.5], ["Mn", "9d", 0.5, 0, 0.5], ["S", "6c", 0, 0, 0.2194], ["S", "18h", 0.1699, 0.8301, 0.5531]], "relaxed_in": "r²SCAN", "starting_structure": "a calculated one from the Alexandria database"}, "ground_state": {"method": "r²SCAN", "program": "dft", "energy_above_hull_meV_per_atom": 0, "magnetic_order": "ferrimagnetic", "kind_of_order_is_decided_in_this_method": false}, "notes_on_the_results": {"notes": ["At Mn1, a coarser mesh of k-points changes the gradient by 6%.", "At Mn2, a coarser mesh of k-points changes the gradient by 11%.", "By Löwdin's projections, Mn1's d orbitals hold 5.38 electrons, and dxy + dx²−y² − (dxz + dyz)/2 − dz² is +0.01, with z along the axis of Vzz; Mn2's d orbitals hold 5.41 electrons, and dxy + dx²−y² − (dxz + dyz)/2 − dz² is +0.05, with z along the axis of Vzz. These counts move charge from anions to cations, so they compare only between sites with like neighbours, and to about 0.03 electron. A positive imbalance makes Vzz more positive, but uneven p orbitals, which aren't counted, often outweigh it.", "At Rb, S1 and S2, a coarser mesh of k-points may change the gradient by up to a quarter, or by 0.04 × 10²¹ V/m² where it is small.", "The remaining notes are on the crystal's structure and ground state.", "The magnetic order is undecided, since the lowest states are too close to rank with confidence."]}, "run_times": {"this_property": ["r²SCAN single point with electric field gradients, 2 runs (13 atoms, spin-polarised): 45 s (675 k-points) and 78 s (320 k-points) on 16 vCPUs (Intel Xeon).", "r²SCAN single point (13 atoms, 338 k-points, spin-polarised): 52 s on 16 vCPUs (Intel Xeon).", "Together these used 47 vCPU-minutes."]}}